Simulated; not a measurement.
{"formula": "ZnNiO2", "space_group": "R-3m", "property": "shifts of the vibrations at Γ with pressure", "method": {"name": "harmonic modes at Γ, from force constants by displacements in r²SCAN+U, in cells with 2% less and more volume, with the shape and atoms relaxed, in the same magnetic order", "program": "The DFT code, with our own scripts for the modes and their slopes", "known_error": "We haven't tested a magnet's slopes against measurement, but in 14 insulators without moments, half of 62 measured slopes, all under 10 cm⁻¹ per GPa, were met within 0.4."}, "notes": ["A Grüneisen parameter is −d ln ν/d ln V, and a slope is that times the frequency over the bulk modulus, both at zero pressure and 0 K.", "In our tests, two codes' Grüneisen parameters differed by up to 0.15 for lines above 170 cm⁻¹, and mostly by up to 0.4 for those from 90 to 150, and none under 90 was compared. For a line near 90 cm⁻¹ that pressure softens fast, they were −5.9 and −4.4.", "Polar modes are taken at their transverse frequencies.", "The remaining notes are on the crystal's structure and ground state.", "In our tests on oxides of divalent Mn or Ni, the gap in r²SCAN with a U was mostly too narrow, by up to 1.8 eV.", "r²SCAN+U can choose the wrong magnetic order, or give one to a crystal that really has none."], "values": {"highest_mode_slope_cm-1_per_GPa": 3.4, "highest_mode_gruneisen_parameter": 1.28, "least_gruneisen_parameter_of_modes_from_50_cm-1": 1.28, "modes": [{"frequency_cm-1": 155, "symmetry": "Eu", "allowed_in": "infrared", "gruneisen_parameter": 2.8, "slope_cm-1_per_GPa": 2.1, "kinetic_energy_and_motion": "Zn 56%, Ni 38%"}, {"frequency_cm-1": 284, "symmetry": "A2u", "allowed_in": "infrared", "gruneisen_parameter": 2.26, "slope_cm-1_per_GPa": 3.2, "kinetic_energy_and_motion": "Zn 51%, O 42%; stretches Zn–O"}, {"frequency_cm-1": 287, "symmetry": "Eg", "allowed_in": "Raman", "gruneisen_parameter": 3.0, "slope_cm-1_per_GPa": 4.2, "kinetic_energy_and_motion": "O 100%"}, {"frequency_cm-1": 330, "symmetry": "Eu", "allowed_in": "infrared", "gruneisen_parameter": 2.84, "slope_cm-1_per_GPa": 4.6, "kinetic_energy_and_motion": "O 74%, Ni 24%; stretches Ni–O and Zn–O"}, {"frequency_cm-1": 336, "symmetry": "A2u", "allowed_in": "infrared", "gruneisen_parameter": 1.88, "slope_cm-1_per_GPa": 3.1, "kinetic_energy_and_motion": "Ni 55%, O 38%; stretches Ni–O"}, {"frequency_cm-1": 538, "symmetry": "A1g", "allowed_in": "Raman", "gruneisen_parameter": 1.28, "slope_cm-1_per_GPa": 3.4, "kinetic_energy_and_motion": "O 100%; stretches Zn–O and Ni–O"}], "bulk_modulus_GPa": 202, "percent_change_of_axes_for_1_percent_of_volume": {"a": 0.33, "c": 0.34}}, "structure": {"cell": {"a": 2.991, "c": 14.633}, "sites": [["Zn", "3a", 0, 0, 0], ["Ni", "3b", 0, 0, 0.5], ["O", "6c", 0, 0, 0.2488]], "relaxed_in": "r²SCAN+U (U = 2.4 eV on Ni)", "starting_structure": "a calculated one from the Alexandria database"}, "ground_state": {"method": "r²SCAN+U", "program": "dft", "energy_above_hull_meV_per_atom": 61, "magnetic_order": "antiferromagnetic"}, "notes_on_the_results": {"notes": ["A separate calculation of its harmonic spectrum, by frozen waves, found no imaginary mode at its own wavevectors."]}, "run_times": {"this_property": ["r²SCAN+U relaxation in a fixed cell, 5 runs (8 atoms, 675 k-points, spin-polarised): from 6 s (1 step) to 10 s (2 steps) on 16 vCPUs (AMD EPYC), summing to 38 s.", "r²SCAN+U finite-difference Γ-point phonons with their ground state, 3 runs (8 atoms, 196 k-points, spin-polarised): 31 to 47 s each on 16 vCPUs (Intel Xeon), summing to 1.8 min.", "Together these used 39 vCPU-minutes."]}}